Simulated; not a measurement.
{"formula": "Cs2MgCd2Te4", "space_group": "C2/m", "property": "relaxed structure and formation energy", "method": {"name": "r²SCAN+rVV10", "program": "dft"}, "notes": ["A learned potential took the relaxation's first steps, and DFT finished it. No distortion of lower symmetry was looked for, except any that an order of spins or orbitals brings, so the crystal may be unstable against one.", "The values with spin–orbit coupling rest on a further run, with no atom moved. All the others leave it out.", "The hull is built from a list of measured and predicted phases of these elements, in the same method. Most of those were relaxed by a learned potential and then loosely by DFT, which in a few left the potential's cell as it was.", "A label such as Te1 counts that element's sites, in the structure's order.", "The formation energy is relative to bcc Cs, hcp Mg, hcp Cd and trigonal Te.", "Our list of phases has no other structure of this formula, so none was compared.", "The gap in r²SCAN+rVV10 is typically 20 to 30% too narrow, by our tests.", "With spin–orbit coupling a gap in r²SCAN+rVV10 is usually too narrow, so it needn't be nearer the real one than the gap without."], "values": {"formation_energy_eV_per_atom": -0.953, "energy_above_hull_meV_per_atom": 38, "cohesive_energy_eV_per_atom": 2.74, "band_gap_eV": 2.08, "gap_is_direct": false, "least_direct_gap_eV": 2.15, "density_g_per_cm3": 5.25, "volume_Å3_per_atom": 36.05, "magnetic_order": "none", "formation_energy_with_spin_orbit_eV_per_atom": -0.947, "band_gap_with_spin_orbit_eV": 1.87, "least_direct_gap_with_spin_orbit_eV": 1.95, "dimensions_of_bonding": 3, "is_polar": false, "nearest_neighbours_Å": {"Cd–Te": 2.77, "Mg–Te": 2.98, "Cs–Te": 3.85}, "neighbours": {"Cs": "7 Te (1 at 3.85, 4 at 3.87 and 2 at 3.89 Å)", "Mg": "6 Te (4 at 2.98 and 2 at 3.45 Å) [MgTe₆ octahedron, uneven bonds, angles 83 to 97°]", "Cd": "4 Te (1 at 2.77, 2 at 2.85 and 1 at 2.94 Å) and 2 Cd at 3.49 Å [CdTe₄ tetrahedron, angles 103 to 117°]", "Te1": "3 Cd (2 at 2.85 and 1 at 2.94 Å), 1 Mg at 3.45 Å and 3 Cs (1 at 3.85 and 2 at 3.87 Å)", "Te2": "1 Cd at 2.77 Å, 2 Mg at 2.98 Å and 4 Cs (2 at 3.87 and 2 at 3.89 Å)"}, "shortest_distances_of_other_pairs_Å": {"Mg–Cd": 3.77}, "lowest_mixture_of_other_formulas": [{"formula": "Cs2Cd3Te4", "space_group": "Ibam", "share_of_atoms": 0.667, "formation_energy_eV_per_atom": -0.872, "structure_is_from": "the Materials Project"}, {"formula": "Cs2Mg3Te4", "space_group": "Ibam", "share_of_atoms": 0.333, "formation_energy_eV_per_atom": -1.228, "structure_is_from": "OQMD"}], "energy_above_that_mixture_meV_per_atom": 38}, "structure": {"cell": {"a": 17.427, "b": 4.454, "c": 8.757, "beta": 107.32}, "sites": [["Cs", "4i", 0.1239, 0, 0.552], ["Mg", "2a", 0, 0, 0], ["Cd", "4i", 0.3298, 0, 0.0251], ["Te", "4i", 0.2047, 0, 0.1879], ["Te", "4i", 0.4882, 0, 0.2182]], "relaxed_in": "r²SCAN+rVV10", "before_relaxation": {"source": "a calculated one from the Alexandria database", "space_group": "C2/m", "cell": {"a": 17.853, "b": 4.518, "c": 8.867, "beta": 107.08}, "sites": [["Cs", "4i", 0.1244, 0, 0.5506], ["Mg", "2a", 0, 0, 0], ["Cd", "4i", 0.3303, 0, 0.0234], ["Te", "4i", 0.2065, 0, 0.1871], ["Te", "4i", 0.4871, 0, 0.215]]}}, "notes_on_the_results": {"notes": ["Through its 6 Te, Mg shares edges with 2 Mg and 4 Cd, and corners with 2 Cd. Through its 4 Te, Cd shares edges with 2 Mg and 2 Cd, and corners with 1 Mg and 2 Cd (Cd–Te–Cd 103°). That count leaves out Cs.", "No moments survive from a start with parallel spins.", "The band gap is indirect, from Γ to a point near k = (0.55, 0, −0.41). The least direct gap lies at Γ. Here k is in the reciprocal axes of the conventional cell."], "on_the_method": {"known_error": "On compounds with a large volume per atom in our tests, it missed measured formation enthalpies by 0.06 eV per atom and volumes by 1.7% on average. Its competing phases and elements may have used any of our builds. Put on one zero, their energies agreed within 0.13 meV per atom in nine of ten, but about one magnetic run in fifty ended in another state."}}, "run_times": {"relaxation_and_ground_state": ["The learned potential PET-MAD, first guess at the structure, which DFT may not use (9 atoms): 7 s on 4 vCPUs (AMD EPYC).", "r²SCAN+rVV10 single point, 2 runs (9 atoms): 10 s (24 k-points) and 22 s (36 k-points, spin-polarised) on 4 vCPUs (Intel Xeon).", "r²SCAN+rVV10 relaxation, 2 runs (9 atoms): 17 s (36 k-points, 7 steps) and 23 s (135 k-points, 2 steps) on 16 vCPUs (Intel Xeon).", "r²SCAN+rVV10 single point with band energies (9 atoms, 36 k-points, bands at 65 k-points): 15 s on 16 vCPUs (Intel Xeon).", "r²SCAN+rVV10 single point with band energies, 2 runs (9 atoms, 36 k-points): 22 s (bands at 22 k-points) and 23 s (bands at 34 k-points) on 4 vCPUs (Intel Xeon).", "r²SCAN+rVV10+SOC single point with band energies, 2 runs (9 atoms, 24 k-points): 6 s (with a search for the band edges over many further k-points) and 13 s (bands at 11 k-points) on 16 vCPUs.", "Together these used 25 vCPU-minutes."]}}